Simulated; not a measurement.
{"formula": "C17H13ClO2", "space_group": "P2_1", "property": "relaxed structure and formation energy", "method": {"name": "r²SCAN+rVV10", "program": "dft", "known_error": "On molecular and organic crystals with hydrogen in our tests, none with a Hubbard U, it put 14 formation energies 0.1 eV per atom below their measured enthalpies, and made volumes 5% too small, on average. Its competing phases and elements may have used any of our builds. Put on one zero, their energies agreed within 0.13 meV per atom in nine of ten, but about one magnetic run in fifty ended in another state."}, "notes": ["The hull is built from a list of measured and predicted phases of these elements, in the same method. Most of those were relaxed by a learned potential and then loosely by DFT, which in a few left the potential's cell as it was.", "The formation energy leaves out zero-point energy, which matters with so much hydrogen.", "The cohesive energy is relative to free atoms, and not to free molecules.", "An organic compound can lie far above the hull and still keep, since its bonds change only over high barriers.", "The groups are judged by their atoms' distances, and leave out bonds to metals.", "A label such as C1 counts that element's sites, in the structure's order.", "The formation energy is relative to graphite, H₂ molecules, O₂ molecules and Cl₂ molecules.", "Our list of phases has no other structure of this formula, so none was compared.", "In a crystal of molecules, the gap in r²SCAN+rVV10 was typically 35 to 45% narrower than by G₀W₀ in our tests."], "structure": {"cell": {"a": 7.858, "b": 5.216, "c": 16.07, "beta": 98.08}, "sites": [["C", "2a", -0.0051, -0.0132, 0.3644], ["C", "2a", 0.0473, 0.8169, 0.4302], ["C", "2a", 0.0606, 0.3289, 0.2646], ["C", "2a", 0.0851, 0.5376, 0.8242], ["C", "2a", 0.1155, 0.1606, 0.34], ["C", "2a", 0.1337, 0.7596, 0.9655], ["C", "2a", 0.1812, 0.4959, 0.6808], ["C", "2a", 0.167, 0.5559, 0.9143], ["C", "2a", 0.1962, 0.6537, 0.7596], ["C", "2a", 0.2126, 0.7725, 0.0485], ["C", "2a", 0.2145, 0.8232, 0.4718], ["C", "2a", 0.2804, 0.3636, 0.9471], ["C", "2a", 0.2823, 0.1679, 0.3822], ["C", "2a", 0.3178, 0.3827, 0.6559], ["C", "2a", 0.325, 0.5789, 0.0793], ["C", "2a", 0.3321, 0, 0.4485], ["C", "2a", 0.3609, 0.3739, 0.0296], ["H", "2a", 0.0425, 0.1775, 0.5512], ["H", "2a", 0.0435, 0.9075, 0.941], ["H", "2a", 0.0575, 0.3361, 0.8082], ["H", "2a", 0.1388, 0.5012, 0.2636], ["H", "2a", 0.1879, 0.931, 0.0887], ["H", "2a", 0.2524, 0.6912, 0.5232], ["H", "2a", 0.3078, 0.2655, 0.5997], ["H", "2a", 0.3048, 0.2023, 0.9079], ["H", "2a", 0.3292, 0.688, 0.7866], ["H", "2a", 0.3733, 0.3048, 0.3629], ["H", "2a", 0.4442, 0.4051, 0.6917], ["H", "2a", 0.4489, 0.2242, 0.0549], ["H", "2a", 0.4623, 0.0057, 0.4815], ["O", "2a", 0.0698, 0.1859, 0.1895], ["O", "2a", 0.1139, 0.8968, 0.7405], ["Cl", "2a", 0.4259, 0.5959, 0.1829]], "relaxed_in": "r²SCAN+rVV10", "before_relaxation": {"source": "a measured one from the Crystallography Open Database", "space_group": "P2_1", "cell": {"a": 8.165, "b": 5.288, "c": 16.189, "beta": 99.21}, "sites": [["C", "2a", 0.0052, 0, 0.3632], ["C", "2a", 0.0567, 0.8444, 0.4317], ["C", "2a", 0.0661, 0.3171, 0.2577], ["C", "2a", 0.0853, 0.5277, 0.8268], ["C", "2a", 0.121, 0.1609, 0.3355], ["C", "2a", 0.1373, 0.7406, 0.9687], ["C", "2a", 0.1677, 0.5055, 0.6827], ["C", "2a", 0.1685, 0.544, 0.9166], ["C", "2a", 0.1842, 0.653, 0.7627], ["C", "2a", 0.2173, 0.7517, 0.0508], ["C", "2a", 0.2194, 0.8525, 0.4723], ["C", "2a", 0.2809, 0.3564, 0.9483], ["C", "2a", 0.2832, 0.1686, 0.3767], ["C", "2a", 0.297, 0.3964, 0.6575], ["C", "2a", 0.3291, 0.5643, 0.08], ["C", "2a", 0.3323, 0.0139, 0.4452], ["C", "2a", 0.3629, 0.3655, 0.03], ["H", "2a", 0.0201, 0.2323, 0.5492], ["H", "2a", 0.0603, 0.8689, 0.9478], ["H", "2a", 0.0632, 0.3464, 0.8113], ["H", "2a", 0.1391, 0.4685, 0.2567], ["H", "2a", 0.1955, 0.8862, 0.0864], ["H", "2a", 0.2535, 0.7459, 0.5191], ["H", "2a", 0.289, 0.2987, 0.6054], ["H", "2a", 0.3017, 0.2198, 0.9133], ["H", "2a", 0.3034, 0.677, 0.7875], ["H", "2a", 0.3608, 0.2801, 0.358], ["H", "2a", 0.406, 0.4077, 0.6889], ["H", "2a", 0.4405, 0.2382, 0.0512], ["H", "2a", 0.4436, 0.0191, 0.4735], ["O", "2a", 0.0683, 0.1652, 0.1853], ["O", "2a", 0.1015, 0.8907, 0.7474], ["Cl", "2a", 0.4326, 0.5786, 0.1832]]}}, "values": {"formation_energy_eV_per_atom": -0.085, "energy_above_hull_meV_per_atom": 239, "cohesive_energy_eV_per_atom": 5.19, "band_gap_eV": 3.43, "gap_is_direct": false, "least_direct_gap_eV": 3.48, "density_g_per_cm3": 1.45, "volume_Å3_per_atom": 9.88, "magnetic_order": "none", "covalent_groups_of_non_metals_per_formula_unit": {"C17H13ClO2": 1}, "dimensions_of_bonding": 0, "is_polar": true, "nearest_neighbours_Å": {"C–H": 1.08, "C–C": 1.33, "C–O": 1.41, "C–Cl": 1.74}, "neighbours": {"C1, C5, C7 and C8": "3 C at 1.33 to 1.51 Å", "C2, C6, C10, C11, C12, C13, C16 and C17": "1 H at 1.08 to 1.09 Å and 2 C at 1.39 to 1.40 Å (C–C–C 119 to 121°)", "C3": "1 H at 1.09 Å, 2 O at 1.41 and 1.43 Å and 1 C at 1.51 Å", "C4 and C9": "1 H at 1.09 to 1.10 Å, 1 O at 1.43 to 1.44 Å and 2 C at 1.50 to 1.57 Å", "C14": "2 H at 1.08 Å (117° apart) and 1 C at 1.33 Å", "C15": "2 C at 1.39 Å (122° apart) and 1 Cl at 1.74 Å", "H1, H2, H3, H4, H5, H6, H7, H8, H9, H10, H11, H12 and H13": "1 C at 1.08 to 1.10 Å", "O1 and O2": "2 C at 1.41 to 1.44 Å (101 to 106° apart)", "Cl": "1 C at 1.74 Å"}, "lowest_mixture_of_other_formulas": [{"formula": "C", "share_of_atoms": 0.455}, {"formula": "CH4", "space_group": "I-43m", "share_of_atoms": 0.303, "formation_energy_eV_per_atom": -0.258, "structure_is_from": "the Materials Project"}, {"formula": "(H3O)Cl·2H2O", "space_group": "Cc", "share_of_atoms": 0.167, "formation_energy_eV_per_atom": -1.036, "structure_is_from": "the Materials Project"}, {"formula": "(H3O)Cl", "space_group": "R3m", "share_of_atoms": 0.076, "formation_energy_eV_per_atom": -0.969, "structure_is_from": "the Materials Project"}], "energy_above_that_mixture_meV_per_atom": 239}, "measured": ["Measured at 173 K: a = 8.165 Å, b = 5.288 Å, c = 16.189 Å and β = 99.21° (Li et al., Organic Letters, 2011; COD 1501912). The relaxed volume is 5.5% smaller. In the measured cell, the relaxed fractional coordinates put every atom but H within 0.20 Å of its measured place, and every H within 0.36 Å. A measured place of H is often rough, above all where it was found with X-rays, which hardly see H and put it too near the atom that it is bonded to."], "notes_on_the_results": {"notes": ["DFT reaches this structure both by itself and after a learned potential has taken the relaxation's first steps. No distortion of lower symmetry was looked for, except any that an order of spins or orbitals brings, so the crystal may be unstable against one.", "Its volume ends 5% smaller than in the measured structure from which it began. The calculation leaves out thermal and zero-point expansion.", "The strongest bonds, judged by their lengths, form separate C₁₇H₁₃O₂Cl groups, and the shortest contact between those is H–O at 2.38 Å. Between atoms other than H it is C–O at 3.33 Å.", "No moments survive from a start with parallel spins.", "The band gap is indirect, from the zone-boundary point k = (0, 0, 0.5) to a point near k = (0, 0.33, 0). The least direct gap lies at the zone-boundary point k = (0, 0, 0.5). Here k is in the reciprocal axes of the conventional cell."]}, "run_times": {"relaxation_and_ground_state": ["The learned potential PET-MAD, first guess at the structure, which DFT may not use (66 atoms): 29 s on 4 vCPUs (Intel Xeon).", "r²SCAN+rVV10 single point, 2 runs (66 atoms, 18 k-points, spin-polarised): 19 to 20 s each on 16 vCPUs (AMD EPYC).", "r²SCAN+rVV10 relaxation, 5 runs (66 atoms): from 14 s (18 k-points, 2 steps) to 39 s (18 k-points, 13 steps) on 16 vCPUs (AMD EPYC), summing to 2.3 min.", "r²SCAN+rVV10 single point with band energies, 2 runs (66 atoms, 18 k-points): 19 s (bands at 14 k-points) and 29 s (bands at 46 k-points) on 16 vCPUs (AMD EPYC).", "Together these used 62 vCPU-minutes."]}}